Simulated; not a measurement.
{"formula": "Y6SeO12", "space_group": "R-3", "property": "point defect", "of": {"defect": "N on O's site", "site": ["O", "18f", 0.0436, 0.1772, 0.8925]}, "method": {"name": "r²SCAN supercell at one k-point, searched from several starting structures in PBEsol, corrected for its size, and set against HSE06's band edges", "program": "VASP 6.6.1, with our DFT code for the band edges and the permittivity, and pydefect 0.10.1 for the correction", "known_error": "Twenty-four acceptors' levels were 0.26 eV from measured ones on average, and mostly too deep; formation energies were 0.5 eV off for Schottky and Frenkel pairs, nearly all in halides, and a like calculation of neutral oxygen vacancies was 0.8 eV off."}, "notes": ["Charges from +1 to −1 were calculated, in a supercell of 76 atoms whose images lie 9.7 Å apart. There, at one mean-value k-point, away from Γ, VASP relaxed twelve defect structures with PBEsol, and then, with r²SCAN, the best at each charge that the defect held. A relaxation stops, often at its first step in the second functional, once it is predicted to gain under 4 meV more in the first or 8 meV in the second, and that gain is counted. One that runs out of steps may have up to 50 meV left. The size correction (after Kumagai and Oba) uses a static permittivity of 14.3 to 15.6 by axis. Of two sites it is on the one that is lowest at a charge of −1, by 1.38 eV in PBEsol. Its other charges were started only there, and on another site its levels may differ.", "Each charge's spin was chosen at a k-point that splits degenerate levels, and in PBEsol unless another came close there, so a higher one may be the true one. Only the nearest neighbours are listed, so longer bonds may be left out. HSE06 often makes so wide a gap too narrow, by a few tenths of an eV or, in the widest, by over 2 eV, so levels may lie further from one edge or both than is given, and one just inside the true gap may be missed. The edges' error also passes into the formation energies of charged states, and of those with a shallow or localised carrier.", "The remaining notes are on the crystal's structure and ground state.", "The gap in r²SCAN is typically 20 to 30% too narrow, by our tests."], "caution": "Some of these results are doubtful; see the notes after them.", "values": {"host_band_gap_eV": 3.92, "stable_charges": [1, 0, -1], "transition_levels": [{"charges": "+1/0", "above_valence_band_eV": 1.34, "below_conduction_band_eV": 2.58}, {"charges": "0/-1", "above_valence_band_eV": 2.14, "below_conduction_band_eV": 1.78}], "formation_energy_with_fermi_level_at_valence_band_top_eV": {"+1": 3.65, "0": 4.99, "-1": 7.13}, "formation_energy_with_fermi_level_in_mid_gap_eV": 4.99, "growth_for_these_energies": {"chemical_potentials_from_elements_at_0_K_eV": {"N": -1.03, "O": -0.63}, "in_equilibrium_with": ["the phases into which the crystal would decompose, in its place", "N₂ gas at 1000 K and 1 bar", "solid Y₂O₃ from the Materials Project", "solid Y₂O₂(SeO₄) (structure by analogy)", "solid Y₂(SeO₃)₃ (structure by analogy)"]}, "unpaired_electrons": {"+1": 2, "0": 1, "-1": 0}, "capture_of_a_carrier": {"charge_before": -1, "captures": "hole", "zero_phonon_line_eV": 2.14, "relaxation_energy_eV": 1.02, "mean_phonon_energy_meV": 52, "huang_rhys_factor": 19.6, "classical_barrier_to_nonradiative_capture_eV": 0.31, "emission_peak_if_radiative_eV": 1.12, "emission_width_at_300_K_eV": 0.62}}, "structure": {"cell": {"a": 9.664, "c": 9.29}, "sites": [["Y", "18f", 0.045, 0.2554, 0.6456], ["Se", "3a", 0, 0, 0], ["O", "18f", 0.0337, 0.2266, 0.4033], ["O", "18f", 0.0436, 0.1772, 0.8925]], "relaxed_in": "r²SCAN", "starting_structure": "a guess, made by putting other elements into another crystal's structure, and relaxing or resizing it with learned potentials"}, "ground_state": {"method": "r²SCAN", "program": "our DFT code", "energy_above_hull_meV_per_atom": 8, "magnetic_order": "none"}, "notes_on_the_results": {"notes": ["Aligned by the mean electrostatic potential, HSE06's valence-band top lies 0.77 eV below r²SCAN's, and its conduction-band bottom 0.42 eV above r²SCAN's, whose gap is 2.72 eV with the supercell's settings. Unless it is said below, a deep level stays put while those edges move, so its depth changes by that edge's shift.", "At a charge of −1, it has 1 Se at 1.79 Å and 3 Y at 2.36 to 2.51 Å, where O had 1 Se at 1.84 Å and 3 Y at 2.41 to 2.61 Å. At a charge of 0, with one unpaired electron and 74% of the atoms' spin on one N, it has 1 Se at 1.85 Å and 3 Y at 2.44 to 2.75 Å, where O had 1 Se at 1.84 Å and 3 Y at 2.41 to 2.61 Å. At a charge of +1, with two unpaired electrons and 70% of the atoms' spin on one N, it has 1 Se at 1.87 Å and 3 Y at 2.62 to 2.80 Å, where O had 1 Se at 1.84 Å and 3 Y at 2.41 to 2.61 Å.", "By these energies the crystal can't form from O₂ at 1000 K and 1 bar (−1.10 eV for O), so, of the growths that its competing phases allow, the one that needs the least of that gas is taken, whether or not it is the best. These energies put the crystal 8 meV per atom above its competing phases of other formulas, which is within the functional's error, so it is taken as level with them, which narrows the chemical potentials' range or fixes them.", "At a charge of −1 the defect can capture a hole from the valence-band top, which frees 2.14 eV. The atoms then move, by 2.3 amu^½ Å in mass-weighted distance, and give 1.02 eV to phonons, so the emission peaks at 1.12 eV. Of that relaxation, 0.34 eV is the correction for the cell's size, mostly for the ions' polarisation beyond it. The motion and its forces are only those within the cell. By the forces that set off that motion, the phonons' mean energy is 52 meV, and so the Huang–Rhys factor is 20. That makes the band 0.54 eV wide at half its height in the cold, and 0.62 eV at 300 K. The two states' parabolas cross 0.31 eV up, which is the classical barrier to capture without light. Any error in HSE06's gap passes into these energies. Stiff modes rule the phonons' mean energy, so the Huang–Rhys factor is a lower bound. The hole is taken from its band's edge, though by this method it first traps itself in this crystal, by 0.72 eV, which would lower the zero-phonon line by as much. In our tests in GaN, this method's emission peaks were 0.15 to 0.9 eV too low."]}, "run_times": {"this_property": ["Our DFT code, r²SCAN single point (19 atoms, 54 k-points): 7 s on 4 vCPUs (Intel Xeon).", "Our DFT code, HSE06 single point with band energies (19 atoms, 54 k-points, bands at 1 k-point): 68 s on 16 vCPUs (Intel Xeon).", "Our DFT code, r²SCAN single point with band energies (19 atoms, 100 k-points, bands at 4 k-points): 12 s on 4 vCPUs (Intel Xeon).", "Our DFT code, r²SCAN DFPT Γ-point phonons, permittivity and Born charges with their ground state (19 atoms, 81 k-points, further k-points of its own for the field's response): 54 s on 16 vCPUs (AMD EPYC).", "pydefect, finite-size charge corrections, 12 runs: 2 to 5 s each on 4 vCPUs (AMD EPYC), summing to 38 s.", "Its runs, timed or not, include those on the perfect crystal, and any on an element, but not those behind its hull of competing phases."]}}